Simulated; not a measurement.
{"material": "amorphous Zn₀.₉Si₀.₁O₁.₁ on 4H-SiC", "family": "amorphous insulators on GaN and silicon carbide", "design": {"channel": "4H-SiC", "host": "Zn", "guest": "Si", "share": 0.1, "nitrogen": 0}, "what": "one periodic stack of amorphous Zn₀.₉Si₀.₁O₁.₁ and 4H-SiC(0001), with two interfaces", "formula": "Zn55C120H24O79Si126", "method": "Quenched from the melt with the learned potential PET-MAD, and partly relaxed in r²SCAN with the channel's inner planes held. The barriers use this stack's line-up, HSE06 edges for the channel, and dielectric-dependent PBE0 edges for the vibrating glass. The channel is two mirrored halves, whose backs are capped with hydrogen and face each other across a gap.", "check_against_measurements": {"summary": "Barriers for holes were compared with 18 photoemission values from three groups, mostly of simple oxides on GaN. A change of insulator within one group's values was 0.63 eV off, against 1.03 eV for predicting no change, but among the metal oxides alone it was hardly better than predicting no change. Barriers for electrons failed the same check (1.6 eV off, no better than no change), and oxynitrides, the interface's own dipole and the other properties are unchecked.", "properties": {"barrier for holes": {"bar": "missed, with an error in a change of 0.63 eV, where 0.5 was allowed and predicting no change gives 1.03", "least_change_taken_as_resolved": "0.65 eV"}}, "failed": {"barrier for electrons": "an error in a change of 1.63 eV, against a bar of 0.50 and 1.60 for predicting no change"}}, "known_limit": "Against 12 measured cases on GaN and SiC, ten of this method's conduction edges were within about 0.8 eV, as often high as low. MgO's was about 3 eV too low, and that of an oxide of Al and Ti 1.5 eV too high. So a change in the barrier for electrons between insulators was no better than predicting none.", "caveats": ["By our own rule, a cell is partly crystallised if its cations' strongest Bragg peak is over half a perfect crystal's. Glassy ones have 0.15 to 0.4 of it, and some lie between.", "The hybrid's gaps of these glasses can miss those of real films by about 2 eV either way. Silica's is 9.9 eV against a measured 8.9 (Afanas'ev and Stesmans, 2000), and MgO's barriers on GaN are 2.3 eV for holes and 0.1 for electrons, against a measured 1.2 and 2.8 (Supardan and colleagues, 2019)."], "quench_ps": 13.8, "partly_crystallised": false, "strongest_bragg_peak_of_the_cations": 0.244, "barriers_ev": {"electrons": -1.891, "holes": 2.5}, "r2scan_gap_at_one_k_point_ev": 0.888, "largest_force_left_ev_angstrom": 0.365, "structure_from_learned_potential": {"lattice_angstrom": [[9.228, 5.328, 0.0], [-9.228, 5.328, 0.0], [0.0, 0.0, 48.0]], "sites_fractional": [["Si", 0.9952, 0.5025, 0.5707], ["Si", 0.1678, 0.8372, 0.571], ["Si", 0.0003, 0.0034, 0.5713], ["Si", 0.1652, 0.3402, 0.5701], ["Si", 0.3331, 0.6684, 0.5699], ["Si", 0.3303, 0.1691, 0.5714], ["Si", 0.4939, 0.5, 0.5705], ["Si", 0.6686, 0.8346, 0.5713], ["Si", 0.4994, 0.9996, 0.5717], ["Si", 0.6642, 0.3344, 0.5723], ["Si", 0.8316, 0.6684, 0.5709], ["Si", 0.8339, 0.1724, 0.5722], ["C", 0.1656, 0.6689, 0.5578], ["C", 0.3343, 0.0031, 0.5583], ["C", 0.1652, 0.1705, 0.5577], ["C", 0.3314, 0.5029, 0.5566], ["C", 0.5013, 0.8352, 0.5581], ["C", 0.4984, 0.3342, 0.5584], ["C", 0.6647, 0.6675, 0.5577], ["C", 0.833, 0.0038, 0.5588], ["C", 0.6654, 0.168, 0.5589], ["C", 0.8286, 0.5003, 0.5578], ["C", 0.9997, 0.8356, 0.5582], ["C", 0.9969, 0.3362, 0.5577], ["Si", 0.1663, 0.6669, 0.5185], ["Si", 0.3336, 0.0006, 0.5188], ["Si", 0.1664, 0.1672, 0.5186], ["Si", 0.333, 0.5004, 0.518], ["Si", 0.5004, 0.8337, 0.5186], ["Si", 0.4999, 0.3334, 0.5189], ["Si", 0.6663, 0.6667, 0.5186], ["Si", 0.8333, 0.0009, 0.519], ["Si", 0.6665, 0.167, 0.5191], ["Si", 0.8321, 0.4997, 0.5187], ["Si", 1.0, 0.8337, 0.5188], ["Si", 0.9991, 0.3335, 0.5186], ["C", 0.1667, 0.5, 0.5055], ["C", 0.3333, 0.8333, 0.5055], ["C", 0.1667, 1.0, 0.5055], ["C", 0.3333, 0.3333, 0.5055], ["C", 0.5, 0.6667, 0.5055], ["C", 0.5, 0.1667, 0.5055], ["C", 0.6667, 0.5, 0.5055], ["C", 0.8333, 0.8333, 0.5055], ["C", 0.6667, 1.0, 0.5055], ["C", 0.8333, 0.3333, 0.5055], ["C", 0.0, 0.6667, 0.5055], ["C", 0.0, 0.1667, 0.5055], ["Si", 0.1667, 0.5, 0.466], ["Si", 0.3333, 0.8333, 0.466], ["Si", 0.1667, 1.0, 0.466], ["Si", 0.3333, 0.3333, 0.466], ["Si", 0.5, 0.6667, 0.466], ["Si", 0.5, 0.1667, 0.466], ["Si", 0.6667, 0.5, 0.466], ["Si", 0.8333, 0.8333, 0.466], ["Si", 0.6667, 1.0, 0.466], ["Si", 0.8333, 0.3333, 0.466], ["Si", 0.0, 0.6667, 0.466], ["Si", 0.0, 0.1667, 0.466], ["C", 0.1667, 0.6667, 0.4529], ["C", 0.3333, 0.0, 0.4529], ["C", 0.1667, 0.1667, 0.4529], ["C", 0.3333, 0.5, 0.4529], ["C", 0.5, 0.8333, 0.4529], ["C", 0.5, 0.3333, 0.4529], ["C", 0.6667, 0.6667, 0.4529], ["C", 0.8333, 0.0, 0.4529], ["C", 0.6667, 0.1667, 0.4529], ["C", 0.8333, 0.5, 0.4529], ["C", 0.0, 0.8333, 0.4529], ["C", 0.0, 0.3333, 0.4529], ["Si", 0.1667, 0.6667, 0.4135], ["Si", 0.3333, 0.0, 0.4135], ["Si", 0.1667, 0.1667, 0.4135], ["Si", 0.3333, 0.5, 0.4135], ["Si", 0.5, 0.8333, 0.4135], ["Si", 0.5, 0.3333, 0.4135], ["Si", 0.6667, 0.6667, 0.4135], ["Si", 0.8333, 0.0, 0.4135], ["Si", 0.6667, 0.1667, 0.4135], ["Si", 0.8333, 0.5, 0.4135], ["Si", 0.0, 0.8333, 0.4135], ["Si", 0.0, 0.3333, 0.4135], ["C", 1.0, 0.5, 0.4006], ["C", 0.1667, 0.8333, 0.4006], ["C", 0.0, 0.0, 0.4006], ["C", 0.1667, 0.3333, 0.4006], ["C", 0.3333, 0.6667, 0.4006], ["C", 0.3333, 0.1667, 0.4006], ["C", 0.5, 0.5, 0.4006], ["C", 0.6667, 0.8333, 0.4006], ["C", 0.5, 1.0, 0.4006], ["C", 0.6667, 0.3333, 0.4006], ["C", 0.8333, 0.6667, 0.4006], ["C", 0.8333, 0.1667, 0.4006], ["Si", 1.0, 0.5, 0.3611], ["Si", 0.1667, 0.8333, 0.3611], ["Si", 0.0, 0.0, 0.3611], ["Si", 0.1667, 0.3333, 0.3611], ["Si", 0.3333, 0.6667, 0.3611], ["Si", 0.3333, 0.1667, 0.3611], ["Si", 0.5, 0.5, 0.3611], ["Si", 0.6667, 0.8333, 0.3611], ["Si", 0.5, 1.0, 0.3611], ["Si", 0.6667, 0.3333, 0.3611], ["Si", 0.8333, 0.6667, 0.3611], ["Si", 0.8333, 0.1667, 0.3611], ["C", 0.1667, 0.6667, 0.348], ["C", 0.3333, 0.0, 0.348], ["C", 0.1667, 0.1667, 0.348], ["C", 0.3333, 0.5, 0.348], ["C", 0.5, 0.8333, 0.348], ["C", 0.5, 0.3333, 0.348], ["C", 0.6667, 0.6667, 0.348], ["C", 0.8333, 0.0, 0.348], ["C", 0.6667, 0.1667, 0.348], ["C", 0.8333, 0.5, 0.348], ["C", 0.0, 0.8333, 0.348], ["C", 0.0, 0.3333, 0.348], ["H", 0.1667, 0.6667, 0.3257], ["H", 0.3333, 0.0, 0.3257], ["H", 0.1667, 0.1667, 0.3257], ["H", 0.3333, 0.5, 0.3257], ["H", 0.5, 0.8333, 0.3257], ["H", 0.5, 0.3333, 0.3257], ["H", 0.6667, 0.6667, 0.3257], ["H", 0.8333, 0.0, 0.3257], ["H", 0.6667, 0.1667, 0.3257], ["H", 0.8333, 0.5, 0.3257], ["H", 0.0, 0.8333, 0.3257], ["H", 0.0, 0.3333, 0.3257], ["Si", 0.0015, 0.5006, 0.0009], ["Si", 0.1694, 0.8346, 0.0006], ["Si", 0.0016, 0.9977, 0.9972], ["Si", 0.1684, 0.3349, 0.9988], ["Si", 0.3328, 0.6697, 0.001], ["Si", 0.3348, 0.1675, 0.9998], ["Si", 0.5004, 0.5044, 0.0001], ["Si", 0.6674, 0.8323, 0.9998], ["Si", 0.502, 0.0015, 0.0001], ["Si", 0.6649, 0.3339, 0.9991], ["Si", 0.8339, 0.6653, 0.9997], ["Si", 0.8353, 0.1696, 0.9985], ["C", 0.1668, 0.6681, 0.014], ["C", 0.3355, 0.0016, 0.0133], ["C", 0.1666, 0.1668, 0.0119], ["C", 0.3329, 0.5015, 0.0131], ["C", 0.502, 0.8353, 0.0134], ["C", 0.4997, 0.3359, 0.0128], ["C", 0.6683, 0.6674, 0.0131], ["C", 0.8354, 0.0017, 0.0114], ["C", 0.6685, 0.1686, 0.0124], ["C", 0.8323, 0.4985, 0.0131], ["C", 0.0009, 0.833, 0.0128], ["C", 0.0014, 0.3328, 0.0127], ["Si", 0.1665, 0.667, 0.0528], ["Si", 0.3336, 0.0003, 0.0524], ["Si", 0.1663, 0.1665, 0.0517], ["Si", 0.333, 0.4998, 0.0523], ["Si", 0.5006, 0.8339, 0.0524], ["Si", 0.5, 0.3339, 0.0522], ["Si", 0.6671, 0.6668, 0.0523], ["Si", 0.834, 0.0005, 0.0515], ["Si", 0.6673, 0.1672, 0.052], ["Si", 0.8329, 0.4997, 0.0523], ["Si", 0.0, 0.8334, 0.052], ["Si", 0.0001, 0.3326, 0.0522], ["C", 0.1667, 0.5, 0.0655], ["C", 0.3333, 0.8333, 0.0655], ["C", 0.1667, 1.0, 0.0655], ["C", 0.3333, 0.3333, 0.0655], ["C", 0.5, 0.6667, 0.0655], ["C", 0.5, 0.1667, 0.0655], ["C", 0.6667, 0.5, 0.0655], ["C", 0.8333, 0.8333, 0.0655], ["C", 0.6667, 1.0, 0.0655], ["C", 0.8333, 0.3333, 0.0655], ["C", 0.0, 0.6667, 0.0655], ["C", 0.0, 0.1667, 0.0655], ["Si", 0.1667, 0.5, 0.1049], ["Si", 0.3333, 0.8333, 0.1049], ["Si", 0.1667, 1.0, 0.1049], ["Si", 0.3333, 0.3333, 0.1049], ["Si", 0.5, 0.6667, 0.1049], ["Si", 0.5, 0.1667, 0.1049], ["Si", 0.6667, 0.5, 0.1049], ["Si", 0.8333, 0.8333, 0.1049], ["Si", 0.6667, 1.0, 0.1049], ["Si", 0.8333, 0.3333, 0.1049], ["Si", 0.0, 0.6667, 0.1049], ["Si", 0.0, 0.1667, 0.1049], ["C", 0.1667, 0.6667, 0.118], ["C", 0.3333, 0.0, 0.118], ["C", 0.1667, 0.1667, 0.118], ["C", 0.3333, 0.5, 0.118], ["C", 0.5, 0.8333, 0.118], ["C", 0.5, 0.3333, 0.118], ["C", 0.6667, 0.6667, 0.118], ["C", 0.8333, 0.0, 0.118], ["C", 0.6667, 0.1667, 0.118], ["C", 0.8333, 0.5, 0.118], ["C", 0.0, 0.8333, 0.118], ["C", 0.0, 0.3333, 0.118], ["Si", 0.1667, 0.6667, 0.1574], ["Si", 0.3333, 0.0, 0.1574], ["Si", 0.1667, 0.1667, 0.1574], ["Si", 0.3333, 0.5, 0.1574], ["Si", 0.5, 0.8333, 0.1574], ["Si", 0.5, 0.3333, 0.1574], ["Si", 0.6667, 0.6667, 0.1574], ["Si", 0.8333, 0.0, 0.1574], ["Si", 0.6667, 0.1667, 0.1574], ["Si", 0.8333, 0.5, 0.1574], ["Si", 0.0, 0.8333, 0.1574], ["Si", 0.0, 0.3333, 0.1574], ["C", 1.0, 0.5, 0.1704], ["C", 0.1667, 0.8333, 0.1704], ["C", 0.0, 0.0, 0.1704], ["C", 0.1667, 0.3333, 0.1704], ["C", 0.3333, 0.6667, 0.1704], ["C", 0.3333, 0.1667, 0.1704], ["C", 0.5, 0.5, 0.1704], ["C", 0.6667, 0.8333, 0.1704], ["C", 0.5, 1.0, 0.1704], ["C", 0.6667, 0.3333, 0.1704], ["C", 0.8333, 0.6667, 0.1704], ["C", 0.8333, 0.1667, 0.1704], ["Si", 1.0, 0.5, 0.2098], ["Si", 0.1667, 0.8333, 0.2098], ["Si", 0.0, 0.0, 0.2098], ["Si", 0.1667, 0.3333, 0.2098], ["Si", 0.3333, 0.6667, 0.2098], ["Si", 0.3333, 0.1667, 0.2098], ["Si", 0.5, 0.5, 0.2098], ["Si", 0.6667, 0.8333, 0.2098], ["Si", 0.5, 1.0, 0.2098], ["Si", 0.6667, 0.3333, 0.2098], ["Si", 0.8333, 0.6667, 0.2098], ["Si", 0.8333, 0.1667, 0.2098], ["C", 0.1667, 0.6667, 0.223], ["C", 0.3333, 0.0, 0.223], ["C", 0.1667, 0.1667, 0.223], ["C", 0.3333, 0.5, 0.223], ["C", 0.5, 0.8333, 0.223], ["C", 0.5, 0.3333, 0.223], ["C", 0.6667, 0.6667, 0.223], ["C", 0.8333, 0.0, 0.223], ["C", 0.6667, 0.1667, 0.223], ["C", 0.8333, 0.5, 0.223], ["C", 0.0, 0.8333, 0.223], ["C", 0.0, 0.3333, 0.223], ["H", 0.1667, 0.6667, 0.2452], ["H", 0.3333, 0.0, 0.2452], ["H", 0.1667, 0.1667, 0.2452], ["H", 0.3333, 0.5, 0.2452], ["H", 0.5, 0.8333, 0.2452], ["H", 0.5, 0.3333, 0.2452], ["H", 0.6667, 0.6667, 0.2452], ["H", 0.8333, 0.0, 0.2452], ["H", 0.6667, 0.1667, 0.2452], ["H", 0.8333, 0.5, 0.2452], ["H", 0.0, 0.8333, 0.2452], ["H", 0.0, 0.3333, 0.2452], ["O", 0.5012, 0.9902, 0.6062], ["Zn", 0.6471, 0.6437, 0.6228], ["Zn", 0.3787, 0.2228, 0.8931], ["Zn", 0.1105, 0.4409, 0.7238], ["O", 0.1359, 0.1783, 0.8054], ["O", 0.7121, 0.0793, 0.9157], ["O", 0.0052, 0.2381, 0.9197], ["O", 0.37, 0.5417, 0.8568], ["Zn", 0.9507, 0.6644, 0.7824], ["Zn", 0.9189, 0.9398, 0.6406], ["O", 0.9866, 0.5119, 0.6043], ["O", 0.2976, 0.9504, 0.812], ["O", 0.4886, 0.6885, 0.6533], ["O", 0.0095, 0.0557, 0.732], ["Zn", 0.6583, 0.9721, 0.7694], ["Zn", 0.3235, 0.5044, 0.6293], ["O", 0.8656, 0.5091, 0.8651], ["O", 0.9671, 0.1482, 0.6495], ["O", 0.1725, 0.3395, 0.9647], ["Zn", 0.1642, 0.251, 0.8442], ["O", 0.6353, 0.5077, 0.6533], ["O", 0.2109, 0.6812, 0.8654], ["Zn", 0.8399, 0.9617, 0.706], ["O", 0.953, 0.2437, 0.7053], ["Zn", 0.2398, 0.998, 0.6313], ["Zn", 0.4535, 0.3319, 0.657], ["Zn", 0.8499, 0.5055, 0.9463], ["O", 0.4255, 0.0729, 0.9096], ["O", 0.6566, 0.8183, 0.9659], ["Si", 0.1702, 0.3433, 0.9306], ["O", 0.2697, 0.3305, 0.6558], ["O", 0.1133, 0.3643, 0.76], ["Zn", 0.3493, 0.0188, 0.6894], ["O", 0.8456, 0.9735, 0.826], ["Zn", 0.4933, 0.9454, 0.7263], ["O", 0.3815, 0.3168, 0.7159], ["Zn", 0.7709, 0.3191, 0.7763], ["O", 0.2224, 0.5095, 0.9203], ["O", 0.7505, 0.6401, 0.7795], ["O", 0.837, 0.6601, 0.9656], ["O", 0.5036, 0.0059, 0.9657], ["Zn", 0.1877, 0.5287, 0.8387], ["O", 0.9591, 0.6251, 0.6573], ["O", 0.3452, 0.1663, 0.9658], ["Zn", 0.1464, 0.7444, 0.7208], ["O", 0.4142, 0.1311, 0.6557], ["Zn", 0.5243, 0.9668, 0.8933], ["Zn", 0.6549, 0.919, 0.8337], ["O", 0.4745, 0.9746, 0.7665], ["Zn", 0.6981, 0.477, 0.8834], ["O", 0.6603, 0.3408, 0.9651], ["Zn", 0.9402, 0.1682, 0.8108], ["O", 0.0096, 0.0132, 0.6051], ["O", 0.6734, 0.8299, 0.6058], ["O", 0.3419, 0.8246, 0.7008], ["O", 0.1796, 0.8372, 0.9661], ["Si", 0.4227, 0.4831, 0.7248], ["Zn", 0.4472, 0.6293, 0.791], ["Zn", 0.9736, 0.7894, 0.6805], ["O", 0.3199, 0.1668, 0.6054], ["O", 0.0278, 0.6848, 0.9218], ["O", 0.4177, 0.4974, 0.7585], ["O", 0.8366, 0.1863, 0.6066], ["Zn", 0.1641, 0.6397, 0.9438], ["Zn", 0.1581, 0.6661, 0.621], ["O", 0.5502, 0.1381, 0.7091], ["Zn", 0.3469, 0.6365, 0.8898], ["Zn", 0.5146, 0.8347, 0.6253], ["Zn", 0.4738, 0.6594, 0.9456], ["Zn", 0.8079, 0.8254, 0.7983], ["Si", 0.8579, 0.2047, 0.6401], ["O", 0.1671, 0.3555, 0.6037], ["O", 0.1833, 0.579, 0.6552], ["O", 0.5884, 0.5954, 0.715], ["Si", 0.0224, 0.5246, 0.6686], ["O", 0.8331, 0.1739, 0.964], ["O", 0.345, 0.1789, 0.7679], ["O", 0.1773, 0.839, 0.6052], ["O", 0.4344, 0.4529, 0.8108], ["O", 0.6764, 0.3936, 0.7524], ["Si", 0.4501, 0.4552, 0.8454], ["O", 0.8094, 0.8431, 0.6744], ["O", 0.8267, 0.3486, 0.9217], ["O", 0.4777, 0.4992, 0.6041], ["O", 0.2795, 0.6447, 0.804], ["O", 0.2061, 0.9589, 0.7192], ["O", 0.9205, 0.7212, 0.7187], ["Zn", 0.445, 0.346, 0.9447], ["Zn", 0.105, 0.2629, 0.6798], ["Zn", 0.034, 0.6264, 0.8853], ["O", 0.6994, 0.1128, 0.6551], ["O", 0.9245, 0.4861, 0.7983], ["O", 0.0969, 0.9576, 0.6589], ["Zn", 0.1039, 0.5096, 0.7822], ["Zn", 0.6112, 0.231, 0.9285], ["O", 0.5642, 0.3728, 0.9107], ["Zn", 0.2712, 0.3217, 0.7794], ["O", 0.611, 0.817, 0.795], ["Zn", 0.323, 0.8457, 0.8417], ["O", 0.0061, 0.8693, 0.7831], ["O", 0.2753, 0.2886, 0.9183], ["Zn", 0.9409, 0.1794, 0.7468], ["O", 0.5188, 0.9342, 0.8542], ["O", 0.042, 0.5434, 0.7021], ["O", 0.0047, 0.9852, 0.9638], ["O", 0.3298, 0.6776, 0.9673], ["Zn", 0.7361, 0.1615, 0.6969], ["O", 0.0058, 0.5007, 0.9673], ["O", 0.6169, 0.5218, 0.8521], ["Zn", 0.6163, 0.9405, 0.9447], ["Zn", 0.7439, 0.589, 0.7375], ["Zn", 0.1755, 0.0264, 0.799], ["O", 0.3476, 0.283, 0.8565], ["Zn", 0.5053, 0.2442, 0.7357], ["O", 0.4825, 0.7865, 0.9142], ["Zn", 0.7959, 0.4218, 0.8311], ["O", 0.335, 0.6726, 0.6044], ["O", 0.3083, 0.5179, 0.7087], ["O", 0.043, 0.3291, 0.8377], ["Zn", 0.6314, 0.6577, 0.6767], ["Zn", 0.5695, 0.1588, 0.631], ["O", 0.9148, 0.365, 0.6547], ["O", 0.8197, 0.1665, 0.7787], ["Zn", 0.2225, 0.1386, 0.7321], ["O", 0.4956, 0.5134, 0.9658], ["Si", 0.853, 0.2167, 0.9305], ["Zn", 0.1615, 0.1964, 0.6238], ["Zn", 0.3357, 0.9995, 0.9462], ["Zn", 0.5975, 0.4486, 0.7898], ["Zn", 0.4651, 0.1192, 0.793], ["Zn", 0.3531, 0.6754, 0.6816], ["O", 0.8241, 0.6684, 0.605], ["O", 0.6664, 0.3318, 0.6069], ["O", 0.7021, 0.9925, 0.7268], ["O", 0.6277, 0.2946, 0.8076], ["Zn", 0.0019, 0.8237, 0.9466], ["Zn", 0.2952, 0.8152, 0.7815], ["Zn", 0.0151, 0.8828, 0.7432], ["Zn", 0.8135, 0.508, 0.6278], ["O", 0.1256, 0.685, 0.7599]]}, "structure_after_r2scan": {"lattice_angstrom": [[9.228, 5.328, 0.0], [-9.228, 5.328, 0.0], [0.0, 0.0, 48.0]], "sites_fractional": [["Si", 0.9946, 0.4991, 0.5708], ["Si", 0.1672, 0.8336, 0.5708], ["Si", 0.0006, 0.9991, 0.571], ["Si", 0.1645, 0.3373, 0.57], ["Si", 0.3335, 0.6656, 0.5697], ["Si", 0.3311, 0.1665, 0.5713], ["Si", 0.4937, 0.4966, 0.5704], ["Si", 0.6687, 0.832, 0.5711], ["Si", 0.4989, 0.9966, 0.5716], ["Si", 0.6643, 0.3312, 0.5722], ["Si", 0.8317, 0.6664, 0.5712], ["Si", 0.8341, 0.1683, 0.5718], ["C", 0.1653, 0.6657, 0.5579], ["C", 0.334, 0.0005, 0.5584], ["C", 0.1654, 0.168, 0.558], ["C", 0.3313, 0.5, 0.5567], ["C", 0.5012, 0.8329, 0.5581], ["C", 0.4987, 0.3317, 0.5585], ["C", 0.6646, 0.6647, 0.5579], ["C", 0.8337, 0.0009, 0.5588], ["C", 0.6655, 0.165, 0.5591], ["C", 0.8288, 0.4985, 0.5581], ["C", 0.9994, 0.8322, 0.5581], ["C", 0.9966, 0.3335, 0.5578], ["Si", 0.1662, 0.6663, 0.5185], ["Si", 0.3336, 0.0003, 0.5188], ["Si", 0.1665, 0.1669, 0.5186], ["Si", 0.333, 0.5, 0.518], ["Si", 0.5005, 0.8334, 0.5185], ["Si", 0.5, 0.3329, 0.5188], ["Si", 0.6662, 0.6661, 0.5186], ["Si", 0.8334, 0.0004, 0.5189], ["Si", 0.6664, 0.1664, 0.519], ["Si", 0.832, 0.4995, 0.5187], ["Si", 0.9998, 0.833, 0.5186], ["Si", 0.999, 0.3331, 0.5185], ["C", 0.1667, 0.5, 0.5055], ["C", 0.3333, 0.8333, 0.5055], ["C", 0.1667, 1.0, 0.5055], ["C", 0.3333, 0.3333, 0.5055], ["C", 0.5, 0.6667, 0.5055], ["C", 0.5, 0.1667, 0.5055], ["C", 0.6667, 0.5, 0.5055], ["C", 0.8333, 0.8333, 0.5055], ["C", 0.6667, 1.0, 0.5055], ["C", 0.8333, 0.3333, 0.5055], ["C", 0.0, 0.6667, 0.5055], ["C", 0.0, 0.1667, 0.5055], ["Si", 0.1667, 0.5, 0.466], ["Si", 0.3333, 0.8333, 0.466], ["Si", 0.1667, 1.0, 0.466], ["Si", 0.3333, 0.3333, 0.466], ["Si", 0.5, 0.6667, 0.466], ["Si", 0.5, 0.1667, 0.466], ["Si", 0.6667, 0.5, 0.466], ["Si", 0.8333, 0.8333, 0.466], ["Si", 0.6667, 1.0, 0.466], ["Si", 0.8333, 0.3333, 0.466], ["Si", 0.0, 0.6667, 0.466], ["Si", 0.0, 0.1667, 0.466], ["C", 0.1667, 0.6667, 0.4529], ["C", 0.3333, 0.0, 0.4529], ["C", 0.1667, 0.1667, 0.4529], ["C", 0.3333, 0.5, 0.4529], ["C", 0.5, 0.8333, 0.4529], ["C", 0.5, 0.3333, 0.4529], ["C", 0.6667, 0.6667, 0.4529], ["C", 0.8333, 0.0, 0.4529], ["C", 0.6667, 0.1667, 0.4529], ["C", 0.8333, 0.5, 0.4529], ["C", 0.0, 0.8333, 0.4529], ["C", 0.0, 0.3333, 0.4529], ["Si", 0.1667, 0.6667, 0.4135], ["Si", 0.3333, 0.0, 0.4135], ["Si", 0.1667, 0.1667, 0.4135], ["Si", 0.3333, 0.5, 0.4135], ["Si", 0.5, 0.8333, 0.4135], ["Si", 0.5, 0.3333, 0.4135], ["Si", 0.6667, 0.6667, 0.4135], ["Si", 0.8333, 0.0, 0.4135], ["Si", 0.6667, 0.1667, 0.4135], ["Si", 0.8333, 0.5, 0.4135], ["Si", 0.0, 0.8333, 0.4135], ["Si", 0.0, 0.3333, 0.4135], ["C", 1.0, 0.5, 0.4006], ["C", 0.1667, 0.8333, 0.4006], ["C", 0.0, 0.0, 0.4006], ["C", 0.1667, 0.3333, 0.4006], ["C", 0.3333, 0.6667, 0.4006], ["C", 0.3333, 0.1667, 0.4006], ["C", 0.5, 0.5, 0.4006], ["C", 0.6667, 0.8333, 0.4006], ["C", 0.5, 1.0, 0.4006], ["C", 0.6667, 0.3333, 0.4006], ["C", 0.8333, 0.6667, 0.4006], ["C", 0.8333, 0.1667, 0.4006], ["Si", 1.0, 0.5, 0.3611], ["Si", 0.1667, 0.8333, 0.3611], ["Si", 0.0, 0.0, 0.3611], ["Si", 0.1667, 0.3333, 0.3611], ["Si", 0.3333, 0.6667, 0.3611], ["Si", 0.3333, 0.1667, 0.3611], ["Si", 0.5, 0.5, 0.3611], ["Si", 0.6667, 0.8333, 0.3611], ["Si", 0.5, 1.0, 0.3611], ["Si", 0.6667, 0.3333, 0.3611], ["Si", 0.8333, 0.6667, 0.3611], ["Si", 0.8333, 0.1667, 0.3611], ["C", 0.1667, 0.6667, 0.348], ["C", 0.3333, 0.0, 0.348], ["C", 0.1667, 0.1667, 0.348], ["C", 0.3333, 0.5, 0.348], ["C", 0.5, 0.8333, 0.348], ["C", 0.5, 0.3333, 0.348], ["C", 0.6667, 0.6667, 0.348], ["C", 0.8333, 0.0, 0.348], ["C", 0.6667, 0.1667, 0.348], ["C", 0.8333, 0.5, 0.348], ["C", 0.0, 0.8333, 0.348], ["C", 0.0, 0.3333, 0.348], ["H", 0.1667, 0.6667, 0.3257], ["H", 0.3333, 0.0, 0.3257], ["H", 0.1667, 0.1667, 0.3257], ["H", 0.3333, 0.5, 0.3257], ["H", 0.5, 0.8333, 0.3257], ["H", 0.5, 0.3333, 0.3257], ["H", 0.6667, 0.6667, 0.3257], ["H", 0.8333, 0.0, 0.3257], ["H", 0.6667, 0.1667, 0.3257], ["H", 0.8333, 0.5, 0.3257], ["H", 0.0, 0.8333, 0.3257], ["H", 0.0, 0.3333, 0.3257], ["Si", 0.0014, 0.4992, 0.0011], ["Si", 0.1689, 0.8331, 0.001], ["Si", 0.0018, 0.9972, 0.9974], ["Si", 0.1689, 0.3341, 0.9991], ["Si", 0.3331, 0.6688, 0.0011], ["Si", 0.3347, 0.1665, 0.9997], ["Si", 0.5006, 0.503, 0.0005], ["Si", 0.6683, 0.8313, 0.0003], ["Si", 0.5028, 0.001, 0.0003], ["Si", 0.6649, 0.333, 0.9995], ["Si", 0.8336, 0.6642, 0.9999], ["Si", 0.8361, 0.1686, 0.999], ["C", 0.1668, 0.6668, 0.0139], ["C", 0.3356, 0.0007, 0.0131], ["C", 0.1671, 0.1662, 0.0117], ["C", 0.3332, 0.5008, 0.0131], ["C", 0.5023, 0.8345, 0.0133], ["C", 0.4997, 0.3345, 0.0127], ["C", 0.6685, 0.6663, 0.0133], ["C", 0.8358, 0.0011, 0.0116], ["C", 0.6691, 0.1681, 0.0124], ["C", 0.8325, 0.4976, 0.0131], ["C", 0.0008, 0.8323, 0.0127], ["C", 0.0019, 0.332, 0.0127], ["Si", 0.1665, 0.6667, 0.0528], ["Si", 0.3336, 0.0001, 0.0524], ["Si", 0.1664, 0.1664, 0.0517], ["Si", 0.333, 0.4998, 0.0524], ["Si", 0.5005, 0.8337, 0.0525], ["Si", 0.4998, 0.3337, 0.0522], ["Si", 0.6671, 0.6665, 0.0525], ["Si", 0.8341, 0.0004, 0.0517], ["Si", 0.6674, 0.167, 0.0521], ["Si", 0.8328, 0.4994, 0.0523], ["Si", 0.9999, 0.8332, 0.0521], ["Si", 0.0002, 0.3325, 0.0522], ["C", 0.1667, 0.5, 0.0655], ["C", 0.3333, 0.8333, 0.0655], ["C", 0.1667, 1.0, 0.0655], ["C", 0.3333, 0.3333, 0.0655], ["C", 0.5, 0.6667, 0.0655], ["C", 0.5, 0.1667, 0.0655], ["C", 0.6667, 0.5, 0.0655], ["C", 0.8333, 0.8333, 0.0655], ["C", 0.6667, 1.0, 0.0655], ["C", 0.8333, 0.3333, 0.0655], ["C", 0.0, 0.6667, 0.0655], ["C", 0.0, 0.1667, 0.0655], ["Si", 0.1667, 0.5, 0.1049], ["Si", 0.3333, 0.8333, 0.1049], ["Si", 0.1667, 1.0, 0.1049], ["Si", 0.3333, 0.3333, 0.1049], ["Si", 0.5, 0.6667, 0.1049], ["Si", 0.5, 0.1667, 0.1049], ["Si", 0.6667, 0.5, 0.1049], ["Si", 0.8333, 0.8333, 0.1049], ["Si", 0.6667, 1.0, 0.1049], ["Si", 0.8333, 0.3333, 0.1049], ["Si", 0.0, 0.6667, 0.1049], ["Si", 0.0, 0.1667, 0.1049], ["C", 0.1667, 0.6667, 0.118], ["C", 0.3333, 0.0, 0.118], ["C", 0.1667, 0.1667, 0.118], ["C", 0.3333, 0.5, 0.118], ["C", 0.5, 0.8333, 0.118], ["C", 0.5, 0.3333, 0.118], ["C", 0.6667, 0.6667, 0.118], ["C", 0.8333, 0.0, 0.118], ["C", 0.6667, 0.1667, 0.118], ["C", 0.8333, 0.5, 0.118], ["C", 0.0, 0.8333, 0.118], ["C", 0.0, 0.3333, 0.118], ["Si", 0.1667, 0.6667, 0.1574], ["Si", 0.3333, 0.0, 0.1574], ["Si", 0.1667, 0.1667, 0.1574], ["Si", 0.3333, 0.5, 0.1574], ["Si", 0.5, 0.8333, 0.1574], ["Si", 0.5, 0.3333, 0.1574], ["Si", 0.6667, 0.6667, 0.1574], ["Si", 0.8333, 0.0, 0.1574], ["Si", 0.6667, 0.1667, 0.1574], ["Si", 0.8333, 0.5, 0.1574], ["Si", 0.0, 0.8333, 0.1574], ["Si", 0.0, 0.3333, 0.1574], ["C", 1.0, 0.5, 0.1704], ["C", 0.1667, 0.8333, 0.1704], ["C", 0.0, 0.0, 0.1704], ["C", 0.1667, 0.3333, 0.1704], ["C", 0.3333, 0.6667, 0.1704], ["C", 0.3333, 0.1667, 0.1704], ["C", 0.5, 0.5, 0.1704], ["C", 0.6667, 0.8333, 0.1704], ["C", 0.5, 1.0, 0.1704], ["C", 0.6667, 0.3333, 0.1704], ["C", 0.8333, 0.6667, 0.1704], ["C", 0.8333, 0.1667, 0.1704], ["Si", 1.0, 0.5, 0.2098], ["Si", 0.1667, 0.8333, 0.2098], ["Si", 0.0, 0.0, 0.2098], ["Si", 0.1667, 0.3333, 0.2098], ["Si", 0.3333, 0.6667, 0.2098], ["Si", 0.3333, 0.1667, 0.2098], ["Si", 0.5, 0.5, 0.2098], ["Si", 0.6667, 0.8333, 0.2098], ["Si", 0.5, 1.0, 0.2098], ["Si", 0.6667, 0.3333, 0.2098], ["Si", 0.8333, 0.6667, 0.2098], ["Si", 0.8333, 0.1667, 0.2098], ["C", 0.1667, 0.6667, 0.223], ["C", 0.3333, 0.0, 0.223], ["C", 0.1667, 0.1667, 0.223], ["C", 0.3333, 0.5, 0.223], ["C", 0.5, 0.8333, 0.223], ["C", 0.5, 0.3333, 0.223], ["C", 0.6667, 0.6667, 0.223], ["C", 0.8333, 0.0, 0.223], ["C", 0.6667, 0.1667, 0.223], ["C", 0.8333, 0.5, 0.223], ["C", 0.0, 0.8333, 0.223], ["C", 0.0, 0.3333, 0.223], ["H", 0.1667, 0.6667, 0.2452], ["H", 0.3333, 0.0, 0.2452], ["H", 0.1667, 0.1667, 0.2452], ["H", 0.3333, 0.5, 0.2452], ["H", 0.5, 0.8333, 0.2452], ["H", 0.5, 0.3333, 0.2452], ["H", 0.6667, 0.6667, 0.2452], ["H", 0.8333, 0.0, 0.2452], ["H", 0.6667, 0.1667, 0.2452], ["H", 0.8333, 0.5, 0.2452], ["H", 0.0, 0.8333, 0.2452], ["H", 0.0, 0.3333, 0.2452], ["O", 0.4996, 0.9849, 0.6064], ["Zn", 0.6452, 0.6401, 0.6228], ["Zn", 0.3765, 0.2095, 0.8956], ["Zn", 0.1282, 0.4205, 0.7223], ["O", 0.1461, 0.1665, 0.8065], ["O", 0.7169, 0.077, 0.9158], ["O", 0.009, 0.2334, 0.9197], ["O", 0.3815, 0.5289, 0.8596], ["Zn", 0.968, 0.6464, 0.7837], ["Zn", 0.9318, 0.9159, 0.6403], ["O", 0.9858, 0.5063, 0.6047], ["O", 0.3102, 0.9384, 0.8124], ["O", 0.4991, 0.6826, 0.653], ["O", 0.0203, 0.0382, 0.7331], ["Zn", 0.67, 0.9514, 0.7679], ["Zn", 0.3232, 0.4979, 0.6283], ["O", 0.8832, 0.4955, 0.8646], ["O", 0.9597, 0.1164, 0.6492], ["O", 0.1732, 0.3395, 0.9649], ["Zn", 0.1567, 0.2317, 0.8451], ["O", 0.6341, 0.4979, 0.6527], ["O", 0.2193, 0.6714, 0.8649], ["Zn", 0.8577, 0.9632, 0.7046], ["O", 0.9522, 0.2112, 0.7049], ["Zn", 0.2487, 0.992, 0.6307], ["Zn", 0.4526, 0.3215, 0.6536], ["Zn", 0.8482, 0.5021, 0.9468], ["O", 0.4242, 0.0598, 0.91], ["O", 0.6608, 0.8174, 0.9663], ["Si", 0.1737, 0.3429, 0.9311], ["O", 0.2669, 0.3187, 0.6551], ["O", 0.1281, 0.3444, 0.7585], ["Zn", 0.3495, 0.0044, 0.6887], ["O", 0.8618, 0.9602, 0.8285], ["Zn", 0.4935, 0.9314, 0.7266], ["O", 0.3955, 0.3058, 0.7181], ["Zn", 0.7851, 0.3057, 0.778], ["O", 0.2155, 0.5057, 0.9201], ["O", 0.7649, 0.6099, 0.7859], ["O", 0.8355, 0.6573, 0.9657], ["O", 0.5069, 0.0067, 0.9656], ["Zn", 0.2201, 0.5291, 0.8381], ["O", 0.9459, 0.593, 0.6596], ["O", 0.3468, 0.1648, 0.9654], ["Zn", 0.1521, 0.7244, 0.7209], ["O", 0.4182, 0.1225, 0.6556], ["Zn", 0.5315, 0.9594, 0.8941], ["Zn", 0.6691, 0.9089, 0.8342], ["O", 0.487, 0.9557, 0.7671], ["Zn", 0.7088, 0.4424, 0.8818], ["O", 0.6588, 0.3386, 0.965], ["Zn", 0.9511, 0.1426, 0.8083], ["O", 0.0133, 0.0031, 0.605], ["O", 0.6738, 0.8262, 0.6056], ["O", 0.3449, 0.8096, 0.7008], ["O", 0.1771, 0.833, 0.9662], ["Si", 0.4391, 0.4739, 0.7258], ["Zn", 0.4735, 0.617, 0.7912], ["Zn", 0.9732, 0.7642, 0.6816], ["O", 0.3231, 0.1643, 0.6056], ["O", 0.0282, 0.6841, 0.9217], ["O", 0.4293, 0.4883, 0.7593], ["O", 0.8381, 0.1769, 0.6064], ["Zn", 0.1638, 0.6403, 0.9451], ["Zn", 0.1602, 0.6602, 0.6202], ["O", 0.5515, 0.1197, 0.7088], ["Zn", 0.3523, 0.6289, 0.8915], ["Zn", 0.5147, 0.8278, 0.6246], ["Zn", 0.4806, 0.6605, 0.947], ["Zn", 0.825, 0.8077, 0.8007], ["Si", 0.8624, 0.1872, 0.6396], ["O", 0.1644, 0.3499, 0.6039], ["O", 0.1932, 0.5845, 0.655], ["O", 0.6074, 0.5803, 0.7167], ["Si", 0.0303, 0.509, 0.6686], ["O", 0.8339, 0.1714, 0.9641], ["O", 0.3515, 0.1603, 0.7694], ["O", 0.1757, 0.8319, 0.6051], ["O", 0.4323, 0.4356, 0.813], ["O", 0.7166, 0.3731, 0.7483], ["Si", 0.4461, 0.4311, 0.8471], ["O", 0.8208, 0.8265, 0.6754], ["O", 0.8295, 0.3455, 0.9218], ["O", 0.4774, 0.4928, 0.6042], ["O", 0.2991, 0.6282, 0.8028], ["O", 0.2184, 0.946, 0.7209], ["O", 0.9357, 0.7008, 0.7208], ["Zn", 0.4595, 0.3469, 0.9453], ["Zn", 0.1003, 0.2431, 0.6776], ["Zn", 0.0446, 0.6183, 0.8869], ["O", 0.7049, 0.1089, 0.6552], ["O", 0.9522, 0.4682, 0.7982], ["O", 0.1057, 0.9306, 0.6599], ["Zn", 0.1287, 0.4968, 0.7792], ["Zn", 0.6118, 0.2197, 0.9302], ["O", 0.5703, 0.3599, 0.9096], ["Zn", 0.2967, 0.3107, 0.7808], ["O", 0.6348, 0.8058, 0.7956], ["Zn", 0.3362, 0.8427, 0.8432], ["O", 0.0167, 0.8523, 0.7842], ["O", 0.2858, 0.2969, 0.9186], ["Zn", 0.952, 0.1638, 0.7466], ["O", 0.5316, 0.9212, 0.8549], ["O", 0.0529, 0.5205, 0.7022], ["O", 0.0049, 0.9852, 0.9638], ["O", 0.3317, 0.677, 0.9671], ["Zn", 0.7353, 0.1429, 0.6969], ["O", 0.0043, 0.4979, 0.9674], ["O", 0.6165, 0.4838, 0.8504], ["Zn", 0.6241, 0.943, 0.946], ["Zn", 0.7576, 0.5641, 0.7397], ["Zn", 0.1905, 0.0163, 0.7981], ["O", 0.3377, 0.2622, 0.8583], ["Zn", 0.5303, 0.2446, 0.7347], ["O", 0.4926, 0.7807, 0.9143], ["Zn", 0.9066, 0.396, 0.8357], ["O", 0.3369, 0.6674, 0.6044], ["O", 0.3295, 0.5123, 0.7089], ["O", 0.0476, 0.326, 0.8368], ["Zn", 0.6392, 0.6437, 0.6777], ["Zn", 0.5764, 0.1544, 0.6306], ["O", 0.9451, 0.3475, 0.6548], ["O", 0.8311, 0.1459, 0.7784], ["Zn", 0.2356, 0.1265, 0.7325], ["O", 0.4975, 0.5108, 0.966], ["Si", 0.8581, 0.215, 0.9308], ["Zn", 0.1606, 0.1885, 0.6219], ["Zn", 0.3345, 0.9942, 0.9471], ["Zn", 0.6537, 0.4484, 0.8101], ["Zn", 0.482, 0.1072, 0.7926], ["Zn", 0.3645, 0.6666, 0.6811], ["O", 0.8261, 0.6679, 0.6057], ["O", 0.6673, 0.3276, 0.6069], ["O", 0.7026, 0.9682, 0.726], ["O", 0.6487, 0.2648, 0.8093], ["Zn", 0.999, 0.8211, 0.9473], ["Zn", 0.3091, 0.8011, 0.7829], ["Zn", 0.0282, 0.8676, 0.744], ["Zn", 0.8142, 0.5036, 0.627], ["O", 0.1414, 0.6737, 0.7605]]}, "definitions": "The barrier for holes is the channel's valence edge less the insulator's, and that for electrons is the insulator's conduction edge less the channel's. By our own rule, the glass's valence edge passes over one filled level for every 20 anions, which in oxides usually puts it 0.2 to 0.7 eV under the highest, and with nitrogen can put it further. Its conduction edge passes over up to as many empty levels that are spread over fewer than ten atoms.", "run_times": ["r²SCAN and HSE06 on the channel's crystal (8 atoms): 8 s on 16 vCPUs (Intel Xeon).", "melt, quench and vibrations of the glass with PET-MAD, 6 runs (137 atoms): 2,350 to 3,089 s each on 4 vCPUs (AMD EPYC).", "r²SCAN relaxation of the glass in the DFT code, 6 runs (137 atoms): 147 to 1,502 s each on 16 vCPUs (AMD EPYC, Intel Xeon).", "levels of the glass in the DFT code, once with HSE06 and twice with dielectric-dependent PBE0, 6 runs (137 atoms): 474 to 1,198 s each on 16 vCPUs (AMD EPYC, Intel Xeon).", "melt and quench of the insulator on the channel with PET-MAD, 10 runs (308 atoms): 936 to 1,914 s each on 16 vCPUs (AMD EPYC, Intel Xeon).", "r²SCAN relaxation of the stack in the DFT code, 10 runs (404 atoms): 224 to 579 s each on 16 vCPUs (AMD EPYC, Intel Xeon)."]}